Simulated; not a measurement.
{"formula": "Pd4Ga3Si", "space_group": "R3", "property": "Bader charges", "method": {"name": "r²SCAN, with Bader's analysis of the density", "program": "our DFT code", "known_error": "In our tests on over 100 crystals, our DFT code's and VASP's mean charges of an element differed by 0.01 e in the median, and by about 0.3 e at most, in perchlorates, where our DFT code's match a calculation with all the electrons."}, "notes": ["A Bader charge is not an oxidation state: in a salt it's usually smaller, and in an alloy it also counts how the atoms share the space.", "Our own script averages the atoms' charges, and gives any maximum of the density on a bond between two like atoms of a non-metal or metalloid to those atoms.", "Electrons between the atoms, as in an electride, count as an atom's unless the density has a maximum there."], "structure": {"cell": {"a": 6.959, "c": 8.325}, "sites": [["Pd", "3a", 0, 0, 0], ["Pd", "9b", 0.0265, 0.2596, 0.4917], ["Ga", "9b", 0.1097, 0.7101, 0.9173], ["Si", "3a", 0, 0, 0.7073]], "relaxed_in": "r²SCAN", "starting_structure": "a calculated one, made by putting other elements into a structure from the Materials Project or the Crystallography Open Database and relaxing it with the learned potential PET-OMat"}, "values": {"mean_charges_e": {"Pd": -0.55, "Ga": 0.56, "Si": 0.54}, "mean_basin_volumes_Å3": {"Pd": 16.7, "Ga": 12.3, "Si": 12.7}}, "ground_state": {"method": "r²SCAN", "program": "our DFT code", "energy_above_hull_meV_per_atom": 9, "magnetic_order": "none"}, "run_times": {"this_property": ["Our DFT code, r²SCAN single point with Bader charges (8 atoms, 864 k-points): 49 s on 4 vCPUs (AMD EPYC)."]}}